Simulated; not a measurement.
{"material": "amorphous SiO₂/largely crystalline HfO₂ with an oxide layer of Sm, at 10.9×10¹⁴ cations/cm²", "family": "thinner and thicker dipole layers between amorphous silica and largely crystalline hafnia", "design": {"dopant": "Sm", "codopant": null, "share": 50, "cations": 12}, "added_cations_1e14_per_cm2": {"Sm": 10.88}, "method": "Learned potentials made this structure. NEP89 quenched the two films, and PET-MAD relaxed them, and then, with every mass set to 25 u, melted the middle of the stack at 5000 K, held it at 3200 K for 4.5 ps, cooled it to 1400 K in 9 ps and then to 100 K, and relaxed it. r²SCAN in our DFT code at 500 eV (PAW, Γ point, dipole correction) then relaxed it for up to 12 steps, towards 0.12 eV/Å. Atoms tagged 0 stayed where the potentials put them, and those tagged 2 moved as one body. The undoped stacks' and crystalline oxides' values were calculated beforehand in our DFT code, with the same PAW files. A threshold shift is the vacuum step of a blank, which is the same stack with a layer of HfO₂, less this stack's. The learned potential is poor for open 4f shells, so it melted Y in place of Sm, and only the DFT relaxation tells the two apart. There Sm is trivalent, with its 4f electrons held in the core, so their levels are left out of the gap. The blank's layer has as many cations as this one. What HSE06 adds to the blank is taken from a blank with eight. No cell was tested for whether bonds still join the silica to the hafnia.", "check_against_measurements": "At this dose the method failed its check. With La, Al and Y, mean shifts from the blank were 0.37 V off, where predicting no shift gives 0.29, though the three came out in the measured order. From the stack with no layer, which wasn't the check's zero, they were 0.20 V off. The measured values were interpolated or scaled from other doses, and the other elements and quantities are unchecked at this one. No measured shift was compared for Sm.", "limits": "There is no silicon channel, gate metal or fixed charge, and the layer was put at the interface by hand. The potentials have no explicit long-range electrostatics. PET-MAD's energies favour large dipoles more than r²SCAN's do, so it probably exaggerates differences between layers. The slab's free faces can set its gap. The melt's height is fixed by an assumed volume for each oxide, which the added thickness mostly repeats.", "note": "This is one small glass. Its step scatters from glass to glass by 0.6 to 1.2 V, depending on the layer, so only the mean of many is a prediction. A state's shares are as our DFT code divides it among the atoms, and another division would give other shares.", "caution": "Some of these results are doubtful; see the notes after them.", "zero_of_the_shifts": "The blank only adds HfO₂ to HfO₂, which should shift nothing, yet its vacuum step lies 0.41 ± 0.05 V from that of the stack with no layer, for an unknown cause. So the zero of these shifts is unsure by about that much, and those from the blank were mostly more negative than the measured ones.", "threshold_shift_of_all_cells_V": {"mean": -0.687, "standard_error": 0.083, "cells": 125, "mean_from_the_stack_with_no_layer": -0.275}, "r2SCAN": {"vacuum_step_hafnia_less_silica_eV": -1.442, "slab_gap_eV": 3.429, "highest_filled_state_shares": {"O": 0.95, "Si": 0.02, "Hf": 0.0, "Sm": 0.03}, "lowest_empty_state_shares": {"O": 0.39, "Si": 0.0, "Hf": 0.55, "Sm": 0.06}, "threshold_shift_V": 0.004, "largest_force_left_eV_per_angstrom": 0.736, "dopants": {"Sm": {"effective_coordination_number": 5.39, "oxygen_bond_angstrom": 2.324, "share_of_its_oxygens_on_Si": 0.57, "share_of_its_oxygens_on_Hf": 0.45}}, "Si_O_Si_bridges": 37, "oxygens_on_one_Si": 22, "O_O_bonds": 0}, "structure_from_the_learned_potentials": {"cell_angstrom": [10.5, 10.5, 31.0], "elements": "O Si Si O O Si Si O O Si O O O O O O Si Si O O O O O Si O O O O O Si O O Si Si Si O O O O O Si O Si O O Si O Si O O O O O O Si Si Si O Si O Si O O O O O Si Si Si O O O O O Hf O O O O O Hf O Hf O Hf O O O O Hf O O O O O Hf O Hf Hf O Hf O O Hf Hf O O O O Hf O O Hf O O Hf Hf O Hf Hf O Hf Hf O O O Hf O O O O Hf O Hf O O Hf Hf O O O O O O Sm O O Sm O Sm O Sm Sm O O Sm O O O Sm O O O O Sm O O Sm Sm Sm O O O Sm", "tags": "100010010110110111110011000011111010011100101100100110011100101100100111222212212121221211222221122221211212112212211212111111212112211222111111111111111111111111111111111111", "positions_angstrom": [[3.702, 3.942, 9.434], [0.858, 0.258, 6.665], [0.683, 7.931, 6.317], [0.767, 7.976, 7.947], [7.128, 5.555, 14.893], [5.648, 7.048, 6.572], [1.409, 3.101, 6.73], [4.466, 5.72, 12.933], [6.904, 7.275, 5.519], [2.782, 2.045, 12.468], [1.975, 1.448, 15.617], [8.52, 2.298, 8.193], [2.045, 2.615, 11.064], [9.484, 5.266, 13.364], [2.857, 6.079, 8.037], [2.32, 0.588, 12.908], [1.086, 5.203, 16.841], [9.207, 6.885, 17.164], [7.791, 8.022, 10.935], [7.952, 2.41, 16.849], [10.346, 3.455, 6.472], [1.143, 9.414, 5.783], [0.56, 8.879, 12.961], [1.14, 8.063, 11.699], [4.306, 6.373, 5.916], [8.108, 4.556, 6.971], [7.948, 8.412, 7.604], [8.141, 2.042, 5.719], [5.172, 8.011, 11.787], [8.09, 2.903, 9.675], [9.529, 8.279, 17.927], [1.71, 8.916, 10.397], [4.048, 6.806, 11.854], [8.178, 8.204, 5.983], [6.42, 8.828, 11.165], [1.36, 10.481, 8.188], [1.685, 6.778, 5.789], [0.329, 9.561, 15.847], [6.176, 9.492, 9.602], [1.588, 7.785, 18.824], [8.206, 0.493, 6.273], [6.148, 6.028, 7.72], [8.45, 6.143, 14.173], [6.993, 0.261, 7.368], [1.634, 5.316, 10.279], [6.421, 2.659, 16.523], [1.627, 2.932, 8.317], [8.802, 3.104, 6.796], [9.789, 8.954, 9.552], [5.395, 8.51, 7.301], [6.852, 3.969, 9.222], [9.309, 3.638, 10.406], [4.064, 6.362, 10.303], [9.749, 0.4, 6.787], [2.838, 5.842, 6.443], [2.726, 2.637, 9.508], [9.088, 7.533, 10.065], [8.479, 6.253, 9.154], [6.639, 9.308, 8.036], [1.596, 1.596, 6.097], [2.108, 2.984, 15.244], [2.412, 4.269, 6.157], [7.372, 1.807, 10.552], [6.36, 10.185, 12.047], [9.667, 7.594, 5.794], [8.064, 9.692, 5.278], [3.018, 5.424, 9.513], [0.899, 9.18, 9.038], [7.376, 5.182, 8.288], [10.336, 7.06, 11.131], [7.919, 7.561, 13.582], [3.642, 1.35, 9.381], [4.654, 6.566, 23.91], [4.324, 8.316, 25.721], [3.176, 10.066, 25.295], [7.133, 4.816, 25.675], [0.364, 1.343, 21.978], [9.577, 8.319, 25.718], [7.176, 10.07, 23.716], [10.114, 5.573, 17.557], [0.512, 1.316, 24.189], [10.313, 6.403, 20.449], [5.768, 4.816, 24.197], [3.3, 8.511, 21.161], [3.178, 3.066, 25.293], [1.881, 4.822, 25.671], [2.744, 9.292, 17.138], [7.182, 6.56, 23.714], [4.799, 6.339, 19.352], [8.734, 6.703, 21.735], [4.652, 3.066, 23.902], [4.65, 10.069, 23.911], [9.903, 6.57, 23.906], [1.879, 1.316, 25.661], [9.576, 4.822, 25.722], [4.631, 10.033, 21.457], [8.169, 8.65, 21.4], [8.432, 6.567, 25.298], [5.767, 1.319, 24.2], [9.574, 1.312, 25.717], [8.43, 3.068, 25.304], [8.585, 10.442, 19.576], [1.926, 3.07, 23.709], [3.877, 2.836, 21.742], [1.427, 7.942, 20.767], [7.182, 3.067, 23.717], [5.538, 1.511, 22.088], [9.902, 3.07, 23.913], [3.122, 0.979, 21.417], [9.768, 3.096, 21.744], [9.896, 10.067, 23.9], [7.135, 8.316, 25.667], [1.174, 4.908, 20.105], [1.926, 10.064, 23.708], [1.931, 6.566, 23.709], [9.418, 10.186, 21.414], [6.846, 3.11, 21.383], [4.321, 1.321, 25.721], [4.481, 10.326, 17.487], [3.178, 6.566, 25.296], [5.098, 3.162, 20.151], [4.543, 6.632, 21.292], [1.564, 1.321, 19.975], [5.398, 10.035, 19.695], [7.697, 3.428, 19.619], [7.384, 9.858, 14.958], [0.517, 4.821, 24.194], [6.084, 2.639, 14.943], [1.883, 8.318, 25.666], [4.707, 6.636, 15.889], [7.308, 6.579, 20.366], [8.43, 10.066, 25.297], [7.132, 1.321, 25.676], [0.754, 9.44, 17.777], [5.56, 8.256, 22.062], [4.323, 4.812, 25.716], [0.516, 8.32, 24.19], [5.764, 8.318, 24.197], [1.777, 6.495, 16.249], [8.305, 1.652, 21.596], [2.579, 6.073, 20.939], [5.303, 4.745, 22.066], [5.679, 8.733, 17.524], [0.595, 4.551, 22.082], [8.96, 1.879, 18.588], [0.441, 0.886, 18.28], [3.435, 3.625, 15.949], [0.207, 4.577, 11.621], [4.475, 10.187, 15.381], [5.885, 0.629, 14.036], [0.755, 9.879, 20.264], [6.458, 7.81, 15.598], [3.841, 3.116, 18.17], [0.0, 8.344, 22.149], [9.249, 7.02, 15.527], [2.233, 10.019, 14.742], [4.425, 1.986, 12.388], [5.768, 4.043, 17.165], [2.494, 3.256, 20.347], [3.42, 7.125, 17.535], [2.206, 3.181, 13.583], [2.508, 7.333, 12.239], [7.619, 6.743, 17.535], [3.108, 1.11, 18.659], [5.407, 1.166, 10.553], [0.043, 3.036, 19.852], [0.886, 3.915, 15.873], [9.319, 9.07, 14.312], [7.239, 8.678, 19.278], [5.031, 4.779, 14.756], [2.021, 4.769, 18.184], [5.445, 1.584, 17.321], [8.335, 4.563, 21.92], [6.688, 5.205, 18.776]]}, "structure_after_r2SCAN": {"cell_angstrom": [10.5, 10.5, 31.0], "elements": "O Si Si O O Si Si O O Si O O O O O O Si Si O O O O O Si O O O O O Si O O Si Si Si O O O O O Si O Si O O Si O Si O O O O O O Si Si Si O Si O Si O O O O O Si Si Si O O O O O Hf O O O O O Hf O Hf O Hf O O O O Hf O O O O O Hf O Hf Hf O Hf O O Hf Hf O O O O Hf O O Hf O O Hf Hf O Hf Hf O Hf Hf O O O Hf O O O O Hf O Hf O O Hf Hf O O O O O O Sm O O Sm O Sm O Sm Sm O O Sm O O O Sm O O O O Sm O O Sm Sm Sm O O O Sm", "tags": "100010010110110111110011000011111010011100101100100110011100101100100111222212212121221211222221122221211212112212211212111111212112211222111111111111111111111111111111111111", "positions_angstrom": [[3.707, 3.932, 9.473], [0.858, 0.258, 6.665], [0.683, 7.931, 6.317], [0.767, 7.976, 7.947], [6.786, 4.782, 14.545], [5.648, 7.048, 6.572], [1.409, 3.101, 6.73], [4.603, 6.044, 13.028], [6.904, 7.275, 5.519], [2.815, 1.784, 12.263], [1.183, 0.722, 14.994], [8.52, 2.298, 8.193], [2.061, 2.244, 10.846], [9.221, 4.726, 13.119], [2.857, 6.079, 8.037], [3.009, 0.271, 12.805], [0.646, 4.492, 16.546], [8.752, 6.08, 16.817], [7.8, 8.082, 10.934], [7.564, 2.197, 16.805], [10.346, 3.455, 6.472], [1.143, 9.414, 5.783], [0.366, 8.864, 12.706], [1.092, 7.972, 11.572], [4.306, 6.373, 5.916], [8.108, 4.556, 6.971], [7.948, 8.412, 7.604], [8.141, 2.042, 5.719], [5.086, 8.274, 11.758], [8.215, 2.996, 9.639], [9.095, 7.426, 17.648], [1.762, 8.83, 10.334], [4.055, 6.968, 11.852], [8.178, 8.204, 5.983], [6.432, 8.923, 11.084], [1.36, 10.481, 8.188], [1.685, 6.778, 5.789], [-0.029, 8.674, 15.571], [6.178, 9.544, 9.564], [1.14, 6.772, 18.526], [8.206, 0.493, 6.273], [6.148, 6.028, 7.72], [8.083, 5.484, 13.907], [6.993, 0.261, 7.368], [1.716, 5.343, 10.364], [6.078, 1.973, 16.218], [1.627, 2.932, 8.317], [8.802, 3.104, 6.796], [9.802, 8.956, 9.573], [5.395, 8.51, 7.301], [6.852, 3.969, 9.222], [9.477, 3.835, 10.088], [4.068, 6.402, 10.342], [9.749, 0.4, 6.787], [2.838, 5.842, 6.443], [2.819, 2.556, 9.364], [9.068, 7.518, 10.032], [8.418, 6.281, 9.132], [6.639, 9.308, 8.036], [1.596, 1.596, 6.097], [1.613, 2.257, 14.888], [2.412, 4.269, 6.157], [7.668, 1.97, 10.704], [6.527, 10.305, 11.914], [9.667, 7.594, 5.794], [8.064, 9.692, 5.278], [3.051, 5.434, 9.528], [0.899, 9.18, 9.038], [7.376, 5.182, 8.288], [10.31, 6.983, 11.048], [7.507, 6.871, 13.282], [3.849, 1.385, 9.135], [4.3, 5.587, 23.553], [3.97, 7.336, 25.364], [2.821, 9.087, 24.938], [6.779, 3.837, 25.317], [0.078, 0.404, 21.598], [9.223, 7.34, 25.361], [6.821, 9.09, 23.358], [9.629, 4.741, 17.203], [0.158, 0.337, 23.831], [9.972, 5.398, 20.156], [5.414, 3.836, 23.839], [3.069, 7.576, 20.547], [2.824, 2.086, 24.935], [1.526, 3.842, 25.314], [2.41, 8.494, 16.945], [6.827, 5.581, 23.356], [4.53, 5.133, 19.0], [8.394, 5.698, 21.436], [4.297, 2.087, 23.544], [4.296, 9.09, 23.553], [9.549, 5.59, 23.548], [1.525, 0.337, 25.304], [9.222, 3.842, 25.364], [4.342, 9.068, 21.078], [7.888, 7.666, 21.053], [8.077, 5.587, 24.941], [5.412, 0.339, 23.842], [9.22, 0.333, 25.359], [8.076, 2.088, 24.946], [8.312, 9.589, 19.306], [1.572, 2.091, 23.351], [3.654, 1.897, 21.346], [1.143, 7.015, 20.442], [6.828, 2.087, 23.359], [5.244, 0.504, 21.76], [9.548, 2.091, 23.555], [2.862, 0.025, 21.054], [9.44, 2.118, 21.268], [9.542, 9.087, 23.543], [6.781, 7.337, 25.309], [0.917, 3.987, 19.827], [1.572, 9.084, 23.35], [1.576, 5.586, 23.351], [9.096, 9.242, 21.102], [6.608, 2.059, 21.172], [3.966, 0.341, 25.363], [4.183, 9.458, 17.27], [2.824, 5.586, 24.939], [5.007, 2.147, 19.81], [4.321, 5.608, 20.882], [1.317, 0.355, 19.649], [5.14, 9.23, 19.333], [7.84, 2.331, 19.617], [6.955, 9.212, 14.807], [0.163, 3.841, 23.836], [5.963, 1.961, 14.623], [1.529, 7.339, 25.308], [4.203, 5.583, 15.628], [6.912, 5.548, 20.1], [8.076, 9.086, 24.94], [6.778, 0.341, 25.318], [0.43, 8.442, 17.466], [5.235, 7.289, 21.691], [3.969, 3.833, 25.358], [0.162, 7.34, 23.833], [5.41, 7.338, 23.839], [1.298, 5.805, 15.975], [8.031, 0.591, 21.542], [2.319, 5.147, 20.627], [4.957, 3.737, 21.732], [5.161, 7.711, 17.263], [0.275, 3.533, 21.723], [8.821, 0.899, 18.085], [0.301, -0.103, 17.905], [3.055, 2.602, 15.544], [0.31, 4.28, 11.634], [4.141, 9.117, 15.136], [5.343, -0.008, 13.844], [0.467, 8.934, 19.934], [5.718, 7.081, 14.99], [3.483, 2.383, 17.852], [-0.29, 7.381, 21.814], [8.856, 6.321, 15.216], [1.92, 9.236, 14.429], [4.352, 2.387, 12.252], [5.274, 3.282, 16.807], [2.312, 2.378, 20.008], [3.156, 6.246, 17.342], [1.78, 2.694, 13.253], [2.499, 7.451, 12.31], [7.201, 5.871, 17.223], [2.89, 0.279, 18.328], [5.607, 1.47, 10.486], [-0.09, 2.027, 19.452], [0.474, 3.23, 15.536], [8.86, 8.498, 13.996], [6.956, 7.688, 18.894], [4.688, 3.949, 14.235], [1.604, 3.956, 17.83], [5.217, 0.703, 16.821], [8.034, 3.617, 21.73], [6.682, 4.041, 18.402]]}, "notes_on_the_results": {"known_limit": "Where our DFT code holds a lanthanide's 4f shell in the core, it uses pslibrary's PAW files with an added f projector. That projector was set by agreement with VASP, so a repeat in VASP isn't wholly independent. "}, "run_times": ["melt and quench of 2 cells with the learned potential PET-MAD, 64 runs (174 atoms): 2,109 to 6,602 s each on 4 vCPUs (AMD EPYC, Intel Xeon).", "r²SCAN relaxation in our DFT code, 126 runs (174 atoms): 210 to 1,578 s each on 16 vCPUs (AMD EPYC, Intel Xeon).", "HSE06 single point in our DFT code, 4 runs (174 atoms): 785 to 1,140 s each on 16 vCPUs (AMD EPYC, Intel Xeon)."]}